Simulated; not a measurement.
{"formula": "BaSr2SnO", "space_group": "P4/mmm", "property": "surface energy and work function", "of": {"face": "(1 0 0)", "termination": "half a plane of BaSrO, with SrSn at 2.60 Å beneath it as cut"}, "method": {"name": "r²SCAN+rVV10 on a slab", "program": "dft", "known_error": "In our r²SCAN tests, work functions were 0.2 eV too low on average and up to 0.7 (37 faces of 16 crystals), and five elements' mean surface energies within 21% of measurement; compounds' are untested."}, "notes": ["The surface stress is rough: in our test on one face of a metal, it went from 0.8 to 1.9 N/m with the mesh and the thickness.", "The cut leaves half of one plane on each side, and a face that ends in a whole plane can have very different values.", "The cut breaks 7.2 Ba–Sn (3.67 Å), 7.2 Sr–O (2.60 Å) and 7.2 Sr–Sn (3.72 Å) bonds per nm², for the two new faces together.", "The slab is bare and stoichiometric. A learned potential (PET-OMat) chose its cut and starting positions, from which r²SCAN+rVV10 relaxed it. A reconstruction may have been missed, and no other thickness was tried.", "The values leave out spin–orbit coupling."], "caution": "Some of these results are doubtful; see the notes after them.", "structure": {"cell": {"a": 5.193, "c": 5.329}, "sites": [["Ba", "1a", 0, 0, 0], ["Sr", "2e", 0, 0.5, 0.5], ["Sn", "1c", 0.5, 0.5, 0], ["O", "1b", 0, 0, 0.5]], "relaxed_in": "r²SCAN+rVV10", "starting_structure": "a calculated one from the Alexandria database", "slab": {"atoms": 30, "thickness_A": 15.6, "surface_cell": {"a": 5.33, "b": 10.39, "gamma": 90.0}}}, "values": {"surface_energy_J_per_m2": 0.82, "work_function_eV": 1.83, "tensile_surface_stress_averaged_over_directions_N_per_m": 0.7, "outer_atoms_move_out_from_slab_middle_A": {"Ba": -0.03, "Sr": -0.36, "O": -0.26}}, "ground_state": {"method": "r²SCAN+rVV10", "program": "dft", "energy_above_hull_meV_per_atom": 28, "magnetic_order": "none"}, "notes_on_the_results": {"notes": ["Those differ slightly, which adds to the error of any difference between the runs, and can by itself fail a check.", "Another cut of this face gives 0.87 J/m², as the mean of its two sides.", "The remaining notes are on the crystal's structure and ground state.", "The ground state's bands, in r²SCAN+rVV10, touch or overlap only slightly, and that functional can close a real gap."]}, "run_times": {"this_property": ["The learned potential PET-OMat, first guess at the structure, which DFT may not use (5 atoms): 10 s on 4 vCPUs (AMD EPYC).", "The learned potential PET-OMat, screening and relaxations of candidate slabs, 3 runs (at most 112 atoms): from 25 s (1 face) to 2.8 min (12 faces) on 16 vCPUs (AMD EPYC), summing to 4.2 min.", "r²SCAN+rVV10 relaxation in a fixed cell, 5 runs (cell with vacuum): from 15 s (15 atoms, 49 k-points, 4 steps) to 68 s (30 atoms, 28 k-points, 5 steps) on 16 vCPUs, summing to 3.4 min.", "r²SCAN+rVV10 single point, 5 runs: from 15 s (15 atoms, 121 k-points, cell with vacuum) to 36 s (20 atoms, 88 k-points, cell with vacuum) on 16 vCPUs, summing to 2.0 min.", "r²SCAN+rVV10 single point, 3 runs (5 atoms): from 46 s (1,573 k-points) to 97 s (1,584 k-points) on 4 vCPUs (Intel Xeon), summing to 3.5 min.", "r²SCAN+rVV10 single point, 2 runs (30 atoms, 66 k-points, cell with vacuum): 2.0 min each on 16 vCPUs (AMD EPYC).", "Together these used 3.9 vCPU-hours.", "These runs were for 5 cuts of its faces together."]}}